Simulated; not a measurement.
{"formula": "Zr3Ag2Al7", "space_group": "R-3m", "property": "optical response and colour of a metal", "method": {"name": "r²SCAN", "program": "dft", "known_error": "In our tests on 21 metals, its reflectance near 633 nm missed the measured one by 4 percentage points in the median, but by 19 to 28 in copper, TiN and AuAl₂, and in an earlier test by 38 in VN."}, "notes": ["The spectrum is that of independent particles, without local fields or spin–orbit coupling. The free electrons' damping isn't calculated, but taken as 0.1 eV. The transitions between bands are smeared by 0.1 eV, and their lifetimes, which would smooth peaks and dips, are left out.", "A reflectance is a flat surface's at normal incidence, and the colour is that of its mirror reflection in daylight. They and ε are means over polarisations. The film is free-standing and has that mean ε, and the sunlight is AM1.5G. The sphere is far smaller than the wavelength, and a value for a range is a mean over photon energy.", "The lowest plasmon is taken as the first energy at which ε₁ rises through zero with an ε₂ under 2, or under 5 if that zero is sharp. The strongest peak of energy loss can lie far higher. Over 8 eV ε₁ often grazes zero, so the plasmon can be many eV wide, and another zero could have counted. Its energy hasn't been tested against measurement."], "structure": {"cell": {"a": 5.342, "c": 25.382}, "sites": [["Zr", "3a", 0, 0, 0], ["Zr", "6c", 0, 0, 0.1434], ["Ag", "6c", 0, 0, 0.3345], ["Al", "3b", 0, 0, 0.5], ["Al", "18h", 0.1635, 0.8365, 0.2482]], "relaxed_in": "r²SCAN", "starting_structure": "a calculated one from the Alexandria database"}, "values": {"unscreened_plasma_energy_of_free_electrons_eV": 2.96, "least_unscreened_plasma_energy_over_polarisations_eV": 2.7, "polarisation_of_plasmon_and_onset": "across c", "lowest_plasmon_eV": 15.48, "interband_onset_eV": null, "reflectance_percent": {"450 nm": 54, "550 nm": 55, "633 nm": 52, "650 nm": 53}, "permittivity_at_633_nm": {"ε1": 5.9, "ε2": 23}, "interband_ε2": {"0.5 eV": 40, "0.75 eV": 39, "1 eV": 37, "1.25 eV": 36, "1.5 eV": 31, "2 eV": 23, "3 eV": 19, "5 eV": 11}, "colour_CIELAB": {"L*": 79, "a*": -1, "b*": 0, "C*": 1}, "sunlight_absorbed_by_an_opaque_piece_percent": 43, "daylight_through_a_10_nm_film_percent": 19, "width_of_hyperbolic_range_eV": 0.0, "absorption_of_a_small_sphere_in_water_um2_per_um3": {"400 to 700 nm": 11, "700 to 1350 nm": 4.2}, "mean_interband_ε2_from_800_to_2500_nm": 36}, "ground_state": {"method": "r²SCAN", "program": "dft", "energy_above_hull_meV_per_atom": 81, "magnetic_order": "none"}, "notes_on_the_results": {"notes": ["The free electrons' plasma energy is 2.96 eV (3.1 across c and 2.7 along c). The plasmon is given for light polarised across c, where the crystal conducts best. That polarisation's ε₁ first rises through zero at 0.59 eV, but with an ε₂ of 40 that is too damped to count as a plasmon. The lowest zero that is sharp, or has little loss, is the plasmon at 15.48 eV.", "For light polarised across c, the ε₂ of the transitions between bands is already over 1 at 0.3 eV, the lowest energy that is looked at, so no onset is given. A clear window, in which it stays under 1 just above the plasmon, is looked for only where the plasmon lies under 5 eV.", "At 633 nm, depending on the polarisation, it reflects 52% across c and 54% along c, a contrast of 2 points.", "The absorption of a small sphere of it in water has no strong, clear peak between 0.5 and 5 eV, but rises to 47 μm² per μm³ by 5 eV. The sphere's plasmon needs ε₁ near −3.5 and a small ε₂.", "From 3.12 eV to 3.48 eV, ε₁ is negative for one polarisation and positive for another, and that is the widest of several such stretches. But to count as hyperbolic it has to be larger in size than ε₂ in both, and no such range is 0.05 eV wide. Within that stretch it comes nearest at 3.38 eV, where ε is −1.2 + 17i across c and 1.3 + 18i along c."]}, "run_times": {"this_property": ["r²SCAN single point with independent-particle optics (12 atoms, 320 k-points, 125 bands, k·p interpolation between the k-points): 96 s on 4 vCPUs (Intel Xeon)."]}}